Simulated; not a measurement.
{"formula": "PrZr3F15", "space_group": "R3m", "property": "lattice thermal conductivity", "of": {"temperature_K": 300}, "method": {"name": "the phonons' Boltzmann equation with three-phonon, four-phonon and isotope scattering, and wave-like tunnelling between branches, on forces from r²SCAN", "program": "Our DFT code, phono3py 4.13 and FourPhonon 1.3, with our own scripts for the force constants", "known_error": "In our tests near 300 K, some in PBEsol, crystals that were too anharmonic for this method or had imaginary modes came out at 0.3 to 4 times the measured value."}, "notes": ["An element's sites are numbered in the order in which the structure lists them.", "Wavevectors q are in the reciprocal axes of the conventional cell. After ≡ comes the shortest equivalent one.", "Our tests of these vibrations against measurement had no crystal with a partly filled 4f shell in the core.", "The remaining notes are on the crystal's structure and ground state.", "Pr is calculated as trivalent, with its 4f electrons held in the core, so their moment and levels are left out. Its PAW file is pslibrary's, regenerated with an added f projector that was set by agreement with VASP.", "Pr's filled 4f level can really lie above the anions' bands, and narrow the gap greatly.", "The gap in r²SCAN is usually too narrow, unless a real 4f level lies inside it."], "caution": "Some of these results are doubtful; see the notes after them.", "values": {"conductivity_W_per_m_K": null}, "structure": {"cell": {"a": 12.355, "c": 6.183}, "sites": [["Pr", "3a", 0, 0, 0.0016], ["Zr", "9b", 0.1439, 0.8561, 0.496], ["F", "9b", 0.0741, 0.9259, 0.2868], ["F", "9b", 0.0794, 0.9206, 0.7359], ["F", "9b", 0.2197, 0.7803, 0.6797], ["F", "18c", 0.0803, 0.3748, 0.2725]], "relaxed_in": "r²SCAN", "starting_structure": "a measured one from the Crystallography Open Database"}, "ground_state": {"method": "r²SCAN", "program": "our DFT code", "energy_above_hull_meV_per_atom": 16, "magnetic_order_without_4f_moments": "none"}, "notes_on_the_results": {"notes": ["The conductivity isn't settled, since at 300 K the calculated widths of its phonons are on average 37.1% of their frequencies, counting none as over 100%, and we trust this perturbation theory only up to 8%. Without four-phonon scattering, whose calculated rates are unsure once they are so high, the mean width would be 20.3%. The fitted force constants give no imaginary phonon.", "The solution itself came to 0.80 W/(m K), as a mean over directions. That and the figures below may be far off, and count as no values. In our tests, crystals that were too anharmonic mostly came out at 0.4 to 0.9 times their measured conductivities, but CuI at 4 times. The force constants were fitted to the forces in 74 randomly displaced supercells, with Born charges found by perturbation theory in our DFT code with r²SCAN.", "By direction, the solution came to 0.81 W/(m K) in the plane of a and b, and 0.77 along c.", "The heat capacity is 2.44 MJ/(m³ K). In displacements as large as classical thermal motion's, the cubic forces are 18% of the harmonic ones. The strongest bonds set that figure, which says little of a loosely held atom. Over all the modes, most of which carry little heat, the phonons' widths are on average 37.1% of their frequencies, and would be 20.3% without four-phonon scattering. Four-phonon collisions make 30% of the scattering of those that carry the heat.", "Half of the heat is carried by phonons below 150 cm⁻¹, and nine tenths below 408, in a spectrum that reaches 679 and whose widest gap runs from 459 to 495. Half is carried by free paths of over 0.17 nm, in modes that hold 9.7% of the heat capacity. Half is carried by phonons that are faster than 1.3 km/s, and half by those that live longer than 0.14 ps. These medians follow whichever modes still carry the heat, so more scattering can raise them.", "By frequency, in steps of 100 cm⁻¹ from zero, the shares of the heat are 39, 22, 18, 10, 3 and 5%, with 2% above 600. By branch, counted from the lowest at each wavevector, the first 6 carry 1, 0, 8, 14, 10 and 3%, and the other 51 together 64%.", "These are the 8 modes with the largest shares of the heat on this mesh of 675 wavevectors, each with its number of equivalent wavevectors, its frequency, speed and lifetime, and their joint share: branch 5 at q = (2/5, 0, 0), ×6, 71 cm⁻¹, 5.1 km/s, 0.29 ps, 1.5%; branch 5 at q = (1/5, 1/5, 0), ×6, 61 cm⁻¹, 5.0 km/s, 0.23 ps, 1.2%; branch 4 at q = (1/5, 1/5, 1/9), ×12, 43 cm⁻¹, 3.7 km/s, 0.17 ps, 0.9%; branch 3 at q = (1/5, 0, 1/9), ×6, 24 cm⁻¹, 3.1 km/s, 0.36 ps, 0.8%; branch 4 at q = (3/5, 1/5, 2/9), ×12, 76 cm⁻¹, 2.9 km/s, 0.27 ps, 0.8%; branch 5 at q = (1/5, 0, 0), ×6, 38 cm⁻¹, 6.0 km/s, 0.07 ps, 0.8%; branch 4 at q = (1/5, 1/5, 2/9), ×12, 54 cm⁻¹, 3.6 km/s, 0.16 ps, 0.7%; branch 4 at q = (3/5, 1/5, 1/9), ×12, 75 cm⁻¹, 2.5 km/s, 0.33 ps, 0.7%. The modes nearest Γ also stand for the longer waves that the mesh misses, so their shares, and those of the lowest frequencies, depend on the mesh. The four-phonon rates are sampled at random, so the lifetime and share of a mode that is scattered mostly that way can be far off.", "It would be 9% higher without four-phonon scattering, the same with one isotope of each element, and the same by relaxation times. Tunnelling between modes gives 89% of it, or 0.71 W/(m K), which is left out of the shares of the heat above. In grains of 100 nm, whose walls scatter every phonon, it is 0.80 W/(m K), or 100% as much. That includes 0.71 W/(m K) of tunnelling, which was calculated again with the walls' scattering added to the modes' widths. Of the heat in those grains, tunnelling aside, half is carried below 150 cm⁻¹ and nine tenths below 409, and the lowest three branches carry 10%. With tunnelling, the conductivity within such a grain is 0.81 W/(m K) along a, 0.81 along b and 0.77 along c. Tunnelling isn't calculated again for the mean values without four-phonon scattering and with one isotope of each element, but is held at 0.71 W/(m K).", "By the fitted force constants, the lowest optical mode at Γ is 20 cm⁻¹, with 93% of its kinetic energy on F (63% on F2 and 13% on F1); and the lowest mode of the waves that double the cell, at q = (0, 1/2, 1) ≡ (1/2, 1/2, 0), is 16 cm⁻¹, with 96% of its kinetic energy on F (55% on F2 and 27% on F1). Under 40 cm⁻¹ the fit can be off by tens of cm⁻¹, and can hide a weak instability. A mode can be low because its atoms are heavy, so these shares needn't show which atom is held most loosely.", "At 300 K its phonons are strongly damped. Heat then also shifts their frequencies, which is left out, and can change the value by a third or more. The 4f levels of Pr, which scatter phonons and hold heat in a real crystal, are left out.", "In its harmonic spectrum, by frozen waves, a mode at Γ or on the zone's boundary is too soft, beside the calculation's noise, to be sure of its frequency or that it's real."]}, "run_times": {"this_property": ["Drawing of randomly displaced supercells: 2 s on 4 vCPUs (AMD EPYC).", "Our DFT code, r²SCAN single point, 56 runs: from 7 s (76 atoms, 4 k-points) to 31 s (95 atoms, 9 k-points) on 16 vCPUs, summing to 12 min.", "Our DFT code, r²SCAN single point, 22 runs: from 16 s (57 atoms, 2 k-points) to 24 s (76 atoms, 2 k-points) on 4 vCPUs (AMD EPYC), summing to 7.3 min.", "Our DFT code, r²SCAN DFPT permittivity and Born charges with their ground state (19 atoms, 54 k-points): 89 s on 16 vCPUs (AMD EPYC).", "phono3py and FourPhonon, phonon Boltzmann transport with three-phonon scattering and randomly sampled four-phonon processes, after a fit of force constants to given forces (19 atoms, 675 three-phonon q-points): 7.6 min on 16 vCPUs (AMD EPYC).", "Together these used 6.1 vCPU-hours."]}}